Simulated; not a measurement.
{"formula": "Sr6Sc2Al4O15", "space_group": "C2", "property": "point defect", "of": {"defect": "Mg on Al's site", "site": ["Al", "4c", 0.1923, 0.0352, 0.7552]}, "method": {"name": "r²SCAN supercell at one k-point, searched from several starting structures in PBEsol, corrected for its size, and set against HSE06's band edges", "program": "VASP 6.6.1, with our DFT code for the band edges and the permittivity, and pydefect 0.10.1 for the correction", "known_error": "Twenty-four acceptors' levels were 0.26 eV from measured ones on average, and mostly too deep, and localised holes were up to 0.8 eV too deep; formation energies were 0.5 eV off for Schottky and Frenkel pairs, nearly all in halides, and a like calculation of neutral oxygen vacancies was 0.8 eV off."}, "notes": ["This Mg has no valence electron left to give once the defect's charge is −1, so at +1 the further holes are on the host's atoms. Only the nearest neighbours are listed, so longer bonds may be left out. HSE06 often makes so wide a gap too narrow, by a few tenths of an eV or, in the widest, by over 2 eV, so levels may lie further from one edge or both than is given, and one just inside the true gap may be missed. The edges' error also passes into the formation energies of charged states, and of those with a shallow or localised carrier.", "The remaining notes are on the crystal's structure and ground state.", "The gap in r²SCAN is typically 20 to 30% too narrow, by our tests."], "caution": "Some of these results are doubtful; see the notes after them.", "values": {"host_band_gap_eV": 5.78, "stable_charges": [1, 0, -1], "further_charges_may_be_stable": true, "transition_levels": [{"charges": "+1/0", "above_valence_band_eV": null, "below_conduction_band_eV": null}, {"charges": "0/-1", "above_valence_band_eV": 1.39, "below_conduction_band_eV": 4.39, "kind": "hole localised at the defect"}], "formation_energy_with_fermi_level_at_valence_band_top_eV": {"+1": 1.09, "0": 1.46, "-1": 2.85}, "formation_energy_with_fermi_level_in_mid_gap_eV": -0.04, "growth_for_these_energies": {"favours_the_defect": "most", "chemical_potentials_from_elements_at_0_K_eV": {"Mg": -4.85, "Al": -7.13}, "in_equilibrium_with": ["O₂ gas at 1000 K and 1 bar", "solid Sr₂ScAlO₅ (structure by analogy)", "solid MgO from the Materials Project", "solid SrO from the Materials Project"]}, "unpaired_electrons": {"+1": 0, "0": 1, "-1": 0}, "capture_of_a_carrier": {"charge_before": 0, "captures": "electron", "zero_phonon_line_eV": 4.39, "relaxation_energy_eV": 1.4, "mean_phonon_energy_meV": 55, "huang_rhys_factor": 25.3, "classical_barrier_to_nonradiative_capture_eV": 1.59, "emission_peak_if_radiative_eV": 2.99, "emission_width_at_300_K_eV": 0.74}}, "structure": {"cell": {"a": 17.215, "b": 5.626, "c": 7.559, "beta": 91.33}, "sites": [["Sr", "2a", 0, 0, 0], ["Sr", "2b", 0, 0.9401, 0.5], ["Sr", "4c", 0.1621, 0.5464, 0.9722], ["Sr", "4c", 0.1736, 0.5268, 0.4983], ["Sc", "4c", 0.1583, 0.0263, 0.2489], ["Al", "4c", 0.0153, 0.5007, 0.2283], ["Al", "4c", 0.1923, 0.0352, 0.7552], ["O", "2a", 0, 0.4846, 0], ["O", "4c", 0.0549, 0.2225, 0.2779], ["O", "4c", 0.0707, 0.6064, 0.6894], ["O", "4c", 0.0874, 0.7222, 0.2537], ["O", "4c", 0.1401, 0.03, 0.9535], ["O", "4c", 0.1616, 0.0296, 0.5303], ["O", "4c", 0.2383, 0.3012, 0.2278], ["O", "4c", 0.2472, 0.3006, 0.7664]], "relaxed_in": "r²SCAN", "starting_structure": "a guess, made by putting other elements into another crystal's structure, and relaxing or resizing it with learned potentials"}, "ground_state": {"method": "r²SCAN", "program": "our DFT code", "energy_above_hull_meV_per_atom": 0, "magnetic_order": "none"}, "notes_on_the_results": {"notes": ["Charges from +3 to −1 were calculated, in a supercell of 108 atoms whose images lie 11.7 Å apart. There, at one mean-value k-point, away from Γ, VASP relaxed 16 defect structures with PBEsol, and then, with r²SCAN, the best at each charge that the defect held. A relaxation stops, often at its first step in the second functional, once it is predicted to gain under 4 meV more in the first or 8 meV in the second, and that gain is counted. One that runs out of steps may have up to 50 meV left. The size correction (after Kumagai and Oba) uses a static permittivity of 13.2 to 18.2 by axis. Of two sites it is on the one that is lowest at a charge of −1, by 0.45 eV in PBEsol. Its other charges were started only there, and on another site its levels may differ.", "Aligned by the mean electrostatic potential, HSE06's valence-band top lies 0.77 eV below r²SCAN's, and its conduction-band bottom 0.20 eV above r²SCAN's, whose gap is 4.81 eV with the supercell's settings. Unless it is said below, a deep level stays put while those edges move, so its depth changes by that edge's shift.", "The level (+1/0) isn't settled, since if the localised hole comes out too deep, it comes out too near the valence band. The crossing (+1/−1) doesn't depend on that, and lies 0.88 eV above the valence-band top. At the level (0/−1) the hole is localised on a single O (one with 1 Mg, 1 Sc and 4 Sr neighbours). Its energy is taken from the orbital that it empties, in the distorted cell with that orbital filled, since r²SCAN would spread it out, and moves with the valence-band top from r²SCAN to HSE06.", "At a charge of −1, it has 4 O at 1.91 to 1.94 Å, where Al had 4 O at 1.77 Å. At a charge of +1, it has 5 O at 1.87 to 2.14 Å, where Al had 4 O at 1.77 Å, and lies 0.7 Å off the site, and one O atom has moved 1.0 Å off its site, and two O have formed a bond of 1.53 Å. At a charge of 0 the defect has the localised hole. 64% of its orbital is on one O, with 23% on another O nearby. The first O's bond to Mg, of 1.91 Å, lengthens by 0.05 Å, its bond to Sc, of 2.00 Å, lengthens by 0.13 Å, and its 4 bonds to Sr, of 2.74 to 2.83 Å, change by between −0.08 and +0.30 Å. The O moves 0.26 Å relative to those neighbours.", "At a charge of 0 the defect can capture an electron from the conduction-band bottom, which frees 4.39 eV. The atoms then move, by 3.3 amu^½ Å in mass-weighted distance, and give 1.40 eV to phonons, so the emission peaks at 2.99 eV. Of that relaxation, 0.37 eV is the correction for the cell's size, mostly for the ions' polarisation beyond it. The motion and its forces are only those within the cell. By the forces that set off that motion, the phonons' mean energy is 55 meV, and so the Huang–Rhys factor is 25. That makes the band 0.66 eV wide at half its height in the cold, and 0.74 eV at 300 K. The two states' parabolas cross 1.6 eV up, which is the classical barrier to capture without light. Any error in HSE06's gap passes into these energies. Stiff modes rule the phonons' mean energy, so the Huang–Rhys factor is a lower bound. The electron is taken from its band's edge, though by this method it first traps itself in this crystal, by perhaps 0.50 eV, which would lower the zero-phonon line by as much. In our tests in GaN, this method's emission peaks were 0.15 to 0.9 eV too low.", "These further numbers aren't settled. A state at a charge of +2 isn't counted, since this method can't put a further, loosely held hole on the same footing as the trapped first one. If it is counted, then by r²SCAN's own states, at +3, +2, +1, 0 and −1, without the trapped one, (+2/+1) lies 0.66 eV above the valence-band top.", "By this method a hole also traps itself in the perfect crystal, by 0.85 eV, so no more than the rest of its depth binds it to the defect.", "These numbers aren't settled, and are only for information. Counted from the valence-band top, the runs put the level (+1/0) at 0.38 eV.", "O₂ is taken as no richer than at 1000 K and 1 bar, and all else is at 0 K. With the Fermi level less than 2.93 eV below the conduction-band bottom its energy is below zero, so it would form until it had pushed the Fermi level back."]}, "run_times": {"this_property": ["Our DFT code, r²SCAN single point (27 atoms, 24 k-points): 25 s on 4 vCPUs (Intel Xeon).", "Our DFT code, HSE06 single point with band energies (27 atoms, 15 k-points, bands at 2 k-points): 97 s on 16 vCPUs (Intel Xeon).", "Our DFT code, r²SCAN single point with band energies (27 atoms, 50 k-points, bands at 4 k-points): 13 s on 16 vCPUs (Intel Xeon).", "Our DFT code, r²SCAN DFPT Γ-point phonons, permittivity and Born charges with their ground state (27 atoms, 24 k-points, further k-points of its own for the field's response): 82 s on 16 vCPUs (Intel Xeon).", "pydefect, finite-size charge corrections, 26 runs: 2 to 4 s each on 4 vCPUs, summing to 70 s.", "Its runs, timed or not, include those on the perfect crystal, and any on an element, but not those behind its hull of competing phases."]}}